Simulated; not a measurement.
{"formula": "BaB2S3O13", "space_group": "Pnma", "property": "electronic permittivity and Born charges", "method": {"name": "HSE06 perturbation theory, with the ions held, on the structure from r²SCAN", "program": "dft", "known_error": "In our tests of HSE06 on 19 crystals without moments, the electronic permittivity was typically 2% from the measured one, and at worst 35% too low."}, "notes": ["The indices and the reflectance, at normal incidence, hold well below the gap and above the vibrations, and the polarisability is by Clausius and Mossotti's relation. A single permittivity is a mean over directions, and the single index and the reflectance follow from the mean electronic permittivity. The principal indices are listed lowest first, and the birefringence is their spread.", "Tensors have x along a and y in the plane of a and b, and a Born tensor is that of the atom at its site's listed position, with a row for each direction of the field. An element's sites are numbered in the structure's order.", "The structure's stability wasn't tested in HSE06.", "The remaining notes are on the crystal's structure and ground state.", "The gap in r²SCAN is typically 20 to 30% too narrow, by our tests."], "values": {"electronic_permittivity": 2.44, "refractive_index": 1.56, "principal_refractive_indices": [1.547, 1.565, 1.574], "birefringence": 0.027, "reflectance_below_the_gap": 0.048, "electronic_polarisability_Å3_per_formula_unit": 18.6, "electronic_permittivity_tensor": [[2.45, 0, 0], [0, 2.39, 0], [0, 0, 2.48]], "born_charges_e": [{"site": "Ba", "mean": 2.87, "tensor": [[3.09, 0, -0.02], [0, 2.89, 0], [0.03, 0, 2.65]]}, {"site": "B", "mean": 2.61, "tensor": [[2.48, -0.29, 0.37], [-0.37, 2.44, -0.38], [-0.22, 0.23, 2.91]]}, {"site": "S1", "mean": 3.63, "tensor": [[4.36, 0, 0.46], [0, 3.1, 0], [0.15, 0, 3.42]]}, {"site": "S2", "mean": 3.66, "tensor": [[3.36, 0.08, -0.26], [-0.39, 3.74, 0.34], [0.26, -0.14, 3.88]]}, {"site": "O1", "mean": -1.23, "tensor": [[-1.25, 0, -0.21], [0, -0.72, 0], [-0.12, 0, -1.73]]}, {"site": "O2", "mean": -1.51, "tensor": [[-2.38, 0, 0.46], [0, -0.73, 0], [0.39, 0, -1.42]]}, {"site": "O3", "mean": -1.56, "tensor": [[-1.45, 0, 0.07], [0, -2.15, 0], [-0.09, 0, -1.07]]}, {"site": "O4", "mean": -1.49, "tensor": [[-2.13, -0.64, -0.57], [-0.68, -1.36, -0.36], [-0.4, -0.26, -0.98]]}, {"site": "O5", "mean": -1.56, "tensor": [[-1.3, 0.35, -0.58], [0.44, -1.15, 0.61], [-0.67, 0.62, -2.24]]}, {"site": "O6", "mean": -1.58, "tensor": [[-1.11, 0.29, 0.62], [0.37, -1.19, -0.52], [0.72, -0.57, -2.42]]}, {"site": "O7", "mean": -1.36, "tensor": [[-0.89, -0.29, 0.05], [-0.38, -2.3, 0.22], [0, 0.19, -0.89]]}, {"site": "O8", "mean": -1.38, "tensor": [[-1.58, -0.65, 0.09], [-0.45, -1.38, 0.02], [0.03, 0.07, -1.18]]}]}, "structure": {"cell": {"a": 17.283, "b": 12.519, "c": 4.438}, "sites": [["Ba", "4c", 0.2166, 0.25, 0.0256], ["B", "8d", 0.0816, 0.6502, 0.5624], ["S", "4c", 0.0449, 0.25, 0.6381], ["S", "8d", 0.1497, 0.564, 0.0566], ["O", "4c", 0.0473, 0.25, 0.96], ["O", "4c", 0.1218, 0.25, 0.5081], ["O", "4c", 0.3813, 0.25, 0.0319], ["O", "8d", 0.0013, 0.1526, 0.5199], ["O", "8d", 0.0808, 0.6067, 0.8793], ["O", "8d", 0.1215, 0.5654, 0.3826], ["O", "8d", 0.165, 0.0453, 0.9824], ["O", "8d", 0.2152, 0.6356, 0.0225]], "relaxed_in": "r²SCAN", "starting_structure": "a calculated one from the Materials Project"}, "ground_state": {"method": "r²SCAN", "program": "dft", "energy_above_hull_meV_per_atom": 0, "magnetic_order": "none"}, "run_times": {"this_property": ["HSE06 single point (76 atoms, 4 k-points): 84 s on 16 vCPUs (AMD EPYC).", "HSE06 DFPT permittivity and Born charges with their ground state (76 atoms, 4 k-points, further k-points of its own for the field's response): 4.2 min on 32 vCPUs (Intel Xeon).", "Together these used 2.6 vCPU-hours."]}}